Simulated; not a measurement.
{"formula": "FrAuBr3", "space_group": "I4/mmm", "property": "refractive index and optical absorption", "method": {"name": "r²SCAN+rVV10 by independent particles, moved to HSE06's gap, without excitons, local fields, phonons or spin–orbit coupling", "program": "dft", "known_error": "In our tests on 54 crystals with direct gaps over 1.2 eV, it missed the refractive index measured below the gap by 3% on average, while Abbe numbers were about a quarter too high, and absorption near the edge was often only half the measured."}, "notes": ["If p, d or f levels of Au form a band edge, spin–orbit coupling mixes them, which can shrink the spread between polarisations.", "Coordinates of k are in the reciprocal axes of the conventional cell.", "The remaining notes are on the crystal's structure and ground state.", "Nearly all the compounds of Fr from which the hull is built are copies of like elements' compounds, so a missing competing phase is likelier than usual."], "caution": "The crystal's structure or ground state is in some doubt; see the notes after the results.", "structure": {"cell": {"a": 7.718, "c": 11.334}, "sites": [["Fr", "4d", 0, 0.5, 0.25], ["Au", "2a", 0, 0, 0], ["Au", "2b", 0, 0, 0.5], ["Br", "4e", 0, 0, 0.2158], ["Br", "8h", 0.2716, 0.2716, 0]], "relaxed_in": "r²SCAN+rVV10", "starting_structure": "a guess, made by putting other elements into another crystal's structure, with its cell estimated from like compounds, by learned potentials and a fit to DFT's volumes"}, "values": {"refractive_index_at_long_wavelengths": 3.1, "electronic_permittivity": 10.1, "refractive_index_at_589_nm": 1.62, "refractive_index_at_589_nm_by_polarisation": {"across c": 1.28, "along c": 2.3}, "birefringence_at_long_wavelengths": 1.476, "birefringence_at_589_nm": 1.02, "abbe_number": null, "onset_of_direct_absorption_at_1_per_μm_eV": 0.89, "onset_above_band_gap_eV": 0.04, "onset_of_direct_absorption_at_10_per_μm_eV": 0.96, "direct_absorption_at_589_nm_per_μm": 38, "efficiency_of_an_ideal_solar_cell_0.5_μm_thick_by_direct_absorption_percent": 26.8}, "ground_state": {"method": "r²SCAN+rVV10", "program": "dft", "energy_above_hull_meV_per_atom": 0, "magnetic_order": "none"}, "notes_on_the_results": {"notes": ["Every transition is moved up by 0.34 eV, which makes the least direct gap 0.89 eV, as in HSE06. The band gap in HSE06 is 0.84 eV, and without phonons nothing is absorbed between the two.", "The transition across r²SCAN+rVV10's least direct gap, at a point near k = (0.45, 0, 0.05), is allowed: its Kane energy 2|p|²/m is 3.26 eV, as a mean over polarisations (4.9 across c and 0.00 along c).", "Some polarisation reaches 1 per μm at 0.89 eV, and at 1.68 eV all of them do, a spread of 0.79 eV. By axis, it is first reached at 0.89 eV across c and 1.68 eV along c.", "Up to 8 eV, the mean ε₂, smoothed by 0.1 eV, has peaks of 11 at 1.1 eV, 14 at 1.7 eV and 2.7 at 5.5 eV.", "Light of 589 nm lies above the direct gap, so the index there is the real part of a complex one, which we haven't tested and which can change fast with the wavelength. The mean index doesn't rise from 656 nm to 486, where it is 2.08 and 1.40, so it has no Abbe number.", "The mean indices, the absorption, its onsets and the efficiency are from n and k averaged over the three principal polarisations, whose permittivities are the eigenvalues of the complex tensor. The electronic permittivity is the mean of those eigenvalues in the static limit, and so needn't be the mean index squared. At 589 nm the three polarisations have indices of 1.28, 1.28 and 2.30, and coefficients 4πk/λ of 55, 55 and 2.1 per μm. Where the polarisations differ much, a real film or powder can be far from their mean, depending on its grains' size and orientation. Strong transitions at lower photon energies push at least one polarisation's ε₁ near or below zero there. Local fields and those transitions' lifetimes would move and weaken that resonance, so the values at this wavelength are only rough.", "Sunlight (AM1.5G) offers 52.4 mA/cm² above the band gap of 0.84 eV, of which a film 500 nm thick on a mirror, with no reflection at its front, absorbs 52.1. With only the radiative loss of a perfect absorber with that gap, a film's efficiency would be 26.8%.", "The onsets share the error of HSE06's gap. In our one test on a compound with trivalent Cu, Ag or Au, the mixed-valent AgO, HSE06's gap was a few tenths of an eV narrower than the measured one. But that measurement is probably of its wider, direct gap, so the test may show no error. HSE06 often overstates other metals' gaps between d levels.", "The remaining notes are on the crystal's structure and ground state.", "In our tests on compounds of Rh, Ir, Pd, Pt or Au with oxygen or a halogen, so narrow a gap in r²SCAN+rVV10 was typically 45 to 65% narrower than HSE06's, which may itself be too wide."]}, "run_times": {"this_property": ["HSE06 single point with band energies (10 atoms, 75 k-points, bands at 4 k-points): 30 s on 32 vCPUs (Intel Xeon).", "r²SCAN+rVV10 single point with independent-particle optics, 2 runs (10 atoms, 5×5×5 k-mesh): 63 s (1 k-point for the optics, 17 empty bands) and 20 min (59 empty bands, k·p interpolation between the k-points) on 4 vCPUs (Intel Xeon).", "Together these used 1.7 vCPU-hours."]}}